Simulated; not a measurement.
{"formula": "CdCl2", "space_group": "R-3m", "property": "an insulator's gap by self-consistent GW, the same whatever the starting functional", "method": {"name": "QSGW, starting from the crystal as relaxed in r²SCAN+rVV10", "program": "VASP 6.6.1; our DFT code", "as_run": ["QSGW, by VASP on top of our DFT code's G₀W₀, on the structure that r²SCAN+rVV10 relaxed in our DFT code, without spin–orbit coupling or phonons. Starting from HSE06, the levels and orbitals are iterated in both G and the screening."], "by_quantity": ["band gap, least direct gap: QSGW"], "in_general": "Quasiparticle self-consistent GW iterates the levels and orbitals until they reproduce themselves, so it doesn't depend on the starting functional. Its screening lacks the attraction between electrons and holes and is too weak, so its gaps were 0.55 eV wider than measured ones on average over 154 crystals (Großmann and colleagues, 2025). Spin–orbit coupling and phonons, which both narrow gaps, are left out. Our DFT code calculates the first step and VASP the further cycles. Our own scripts extrapolate the first step in plane waves and k-points, add the cycles' change, corrected for their coarse mesh, and interpolate onto denser bands."}, "notes": ["QSGW, by VASP on top of our DFT code's G₀W₀, on the structure that r²SCAN+rVV10 relaxed in our DFT code, without spin–orbit coupling or phonons. Starting from HSE06, the levels and orbitals are iterated in both G and the screening."], "values": {"band_gap_by_QSGW_in_eV": 6.91, "least_direct_gap_by_QSGW_in_eV": 7.09}, "structure": {"cell": {"a": 3.833, "c": 17.451}, "sites": [["Cd", "3a", 0, 0, 0], ["Cl", "6c", 0, 0, 0.2511]], "relaxed_in": "r²SCAN+rVV10", "starting_structure": "a measured one from the Crystallography Open Database"}, "notes_on_the_results": {"notes": ["Band gap by QSGW: 6.91 eV, indirect, from the zone-boundary point k = (0, 0.5, 1) to Γ. The least direct gap is 7.09 eV, at Γ. Here k is in the reciprocal axes of the conventional cell.", "Between the two edge states HSE06 gives a gap of 4.92 eV, one step of GW from it gives 6.23 and QSGW gives 6.91."], "on_the_method": {"caveats": ["The numerical error is about ±0.10 eV, its largest part from the first step's extrapolations."], "uncertainty_of_the_calculation": {"band gap": "0.1 eV"}}}, "run_times": {"this_calculation": ["Our DFT code, G₀W₀@HSE06 quasiparticle energies with their ground state, 2 runs (3 atoms, 185 bands, 100 eV screening cutoff): 48 s (32 k-points) and 5.7 min (108 k-points) on 4 vCPUs (AMD EPYC).", "Our DFT code, G₀W₀@r²SCAN quasiparticle energies with their ground state, 4 runs (3 atoms, 2×2×2 k-mesh): from 10 s (185 bands, 100 eV screening cutoff) to 3.8 min (1,361 bands, 400 eV screening cutoff) on 4 vCPUs (AMD EPYC), summing to 5.2 min.", "Our DFT code, r²SCAN+rVV10 single point with band energies (3 atoms, 196 k-points, bands at 14 k-points): 3 s on 4 vCPUs (AMD EPYC)."]}}